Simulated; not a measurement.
{"formula": "Ta4Rh5Ir", "space_group": "P-1", "property": "orbital make-up of the electronic states", "method": {"name": "r²SCAN, with Löwdin's projections of the states", "program": "our DFT code", "known_error": "In our tests on 61 crystals, our DFT code and VASP agreed within 0.05 eV on a centre and 1 point on a share nine times in ten, but another choice of orbitals often changes a share by 10 to 60% of itself, and typically moves a centre by 0.1 eV, or by 0.3 for an early metal's d and 0.7 for a metal's p."}, "notes": ["Our DFT code projects the states on free atoms' orbitals, made orthogonal by Löwdin's method, and our own script averages over energy, so counts and shares are approximate.", "A shell's centre is the mean energy of the middle 80% of its filled states, over all its element's atoms, and its marks are the means around their 10% and 90% points. Its count includes its share of the bonds, so a formally empty shell has one too.", "Energies are from the Fermi level, and states are counted down to −12 eV, or −17 for Ta 5d. A shell may have gaps between its marks, so its centre is a mean and needn't be a level. Weight in a distant band can pull a mark far out, and the centre too.", "Densities of states are of both spins, and are converged to about 5%, except beside narrow peaks and in dips. Those at the Fermi level are averaged over about 0.1 eV, so beside a steep edge they take in its tail.", "The rest of the states lies in shells that aren't named, such as most elements' outer s, or in no orbital, as between the atoms. Most metals' empty p shells aren't projected on, so their neighbours' counts and shares take in part of that weight.", "These states are calculated without spin–orbit coupling, which would split Ir 5d and Ta 5d."], "structure": {"cell": {"a": 4.761, "b": 5.534, "c": 6.351, "alpha": 76.18, "beta": 74.03, "gamma": 75.53}, "sites": [["Ta", "2i", 0.1959, 0.8144, 0.6245], ["Ta", "2i", 0.3713, 0.6231, 0.1929], ["Rh", "1a", 0, 0, 0], ["Rh", "2i", 0.2166, 0.3115, 0.5948], ["Rh", "2i", 0.3915, 0.0991, 0.2077], ["Ir", "1c", 0, 0.5, 0]], "relaxed_in": "r²SCAN", "starting_structure": "a calculated one from the Alexandria database"}, "values": {"filled_shells": {"Ta 5d": {"electrons_per_atom": 3.8, "centre_eV": -3.13, "lower_mark_eV": -5.6, "upper_mark_eV": -0.5}, "Rh 4d": {"electrons_per_atom": 8.2, "centre_eV": -3.23, "lower_mark_eV": -5.3, "upper_mark_eV": -1.2}, "Ir 5d": {"electrons_per_atom": 7.9, "centre_eV": -3.67, "lower_mark_eV": -5.6, "upper_mark_eV": -1.4}}, "states_at_the_fermi_level_per_eV_per_atom": 0.7, "mean_states_per_eV_per_atom_in_ranges_from_the_fermi_level": {"−1.5 to 0 eV": 0.74, "−0.3 to 0 eV": 0.78, "0 to 0.3 eV": 0.58, "0 to 1.5 eV": 0.71}, "shares_at_the_fermi_level_percent": {"Ta 5d": 52, "Rh 4d": 32, "Ir 5d": 5, "the rest": 11}, "states_at_the_fermi_level_per_eV_per_atom_of_its_element": {"Ta 5d": 0.92, "Rh 4d": 0.45, "Ir 5d": 0.32}}, "ground_state": {"method": "r²SCAN", "program": "our DFT code", "energy_above_hull_meV_per_atom": 46, "magnetic_order": "none"}, "notes_on_the_results": {"notes": ["Within 1.5 eV of the Fermi level the density of states, per eV and atom and averaged over about 0.1 eV, is highest (1.06) at the lower end of that range. Within 1.5 eV of the Fermi level it is lowest (0.52) at +0.25 eV."]}, "run_times": {"this_property": ["Our DFT code, r²SCAN single point with density of states (10 atoms, 336 k-points, 2,145-point k-mesh for the density of states): 2.4 min on 16 vCPUs (Intel Xeon)."]}}